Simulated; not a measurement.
{"formula": "CsK2PbCl5", "space_group": "Immm", "property": "relaxed structure and formation energy", "method": {"name": "r²SCAN+rVV10", "program": "dft"}, "notes": ["A learned potential took the relaxation's first steps, and DFT finished it. No distortion of lower symmetry was looked for, except any that an order of spins or orbitals brings, so the crystal may be unstable against one.", "The values with spin–orbit coupling rest on a further run, with no atom moved. All the others leave it out. In our tests on four compounds of Pb, formation energies lay 0.12 eV per atom below measured enthalpies on average without the coupling, and 0.03 below with it.", "The hull is built from a list of measured and predicted phases of these elements, in the same method. Most of those were relaxed by a learned potential and then loosely by DFT, which in a few left the potential's cell as it was.", "Without spin–orbit coupling, which lowers free atoms of Tl, Pb, Bi and Po, the cohesive energy is too high.", "A label such as Cl1 counts that element's sites, in the structure's order.", "The formation energy is relative to bcc Cs, bcc K, fcc Pb and Cl₂ molecules.", "Our list of phases has no other structure of this formula, so none was compared.", "Without spin–orbit coupling, the gap in r²SCAN+rVV10 of a halide of Tl or Pb is typically about 10% too narrow.", "With spin–orbit coupling a gap in r²SCAN+rVV10 is usually too narrow, so it needn't be nearer the real one than the gap without."], "structure": {"cell": {"a": 5.453, "b": 7.606, "c": 15.211}, "sites": [["Cs", "2a", 0, 0, 0], ["K", "4j", 0.5, 0, 0.2953], ["Pb", "2c", 0.5, 0.5, 0], ["Cl", "2d", 0.5, 0, 0.5], ["Cl", "8l", 0, 0.2514, 0.361]], "relaxed_in": "r²SCAN+rVV10", "before_relaxation": {"source": "a calculated one from the Alexandria database", "space_group": "Immm", "cell": {"a": 5.566, "b": 7.854, "c": 15.421}, "sites": [["Cs", "2a", 0, 0, 0], ["K", "4j", 0.5, 0, 0.2925], ["Pb", "2c", 0.5, 0.5, 0], ["Cl", "2d", 0.5, 0, 0.5], ["Cl", "8l", 0, 0.2484, 0.362]]}}, "values": {"formation_energy_eV_per_atom": -1.971, "energy_above_hull_meV_per_atom": 67, "cohesive_energy_eV_per_atom": 3.34, "band_gap_eV": 3.53, "gap_is_direct": false, "least_direct_gap_eV": 3.65, "density_g_per_cm3": 3.14, "volume_Å3_per_atom": 35.05, "magnetic_order": "none", "formation_energy_with_spin_orbit_eV_per_atom": -1.938, "band_gap_with_spin_orbit_eV": 2.83, "least_direct_gap_with_spin_orbit_eV": 2.92, "dimensions_of_bonding": 3, "is_polar": false, "nearest_neighbours_Å": {"Pb–Cl": 2.73, "K–Cl": 3.04, "Cs–Cl": 3.8}, "neighbours": {"Cs": "10 Cl (2 at 3.80 and 8 at 3.93 Å)", "K": "7 Cl (2 at 3.04, 1 at 3.11 and 4 at 3.48 Å)", "Pb": "6 Cl (2 at 2.73 and 4 at 2.85 Å) [PbCl₆ octahedron, angles 84 to 96°]", "Cl1": "2 Pb at 2.73 Å (180° apart), 2 K at 3.11 Å and 2 Cs at 3.80 Å", "Cl2": "1 Pb at 2.85 Å, 3 K (1 at 3.04 and 2 at 3.48 Å) and 2 Cs at 3.93 Å"}, "lowest_mixture_of_other_formulas": [{"formula": "K3PbCl5", "space_group": "Pnma", "share_of_atoms": 0.667, "formation_energy_eV_per_atom": -2.026, "structure_is_by_analogy": true}, {"formula": "Cs4PbCl6", "space_group": "R-3c", "share_of_atoms": 0.291, "formation_energy_eV_per_atom": -2.113, "structure_is_from": "the Materials Project"}, {"formula": "CsPb2Cl5", "space_group": "I4/mcm", "share_of_atoms": 0.042, "formation_energy_eV_per_atom": -1.71, "structure_is_from": "the Materials Project"}], "energy_above_that_mixture_meV_per_atom": 67}, "notes_on_the_results": {"notes": ["Through its 6 Cl, Pb shares corners with 2 Pb (Pb–Cl–Pb 180°). That count leaves out Cs and K.", "No moments survive from a start with parallel spins.", "The band gap is indirect, from the zone-boundary point k = (0.5, 0.5, 0) to the zone-boundary point k = (0.5, 0, 0.5). The least direct gap lies at the zone-boundary point k = (0.5, 0.5, 0). Here k is in the reciprocal axes of the conventional cell."], "on_the_method": {"known_error": "On compounds with a large volume per atom in our tests, it missed measured formation enthalpies by 0.06 eV per atom and volumes by 1.7% on average. Its competing phases and elements may have used any of our builds. Put on one zero, their energies agreed within 0.13 meV per atom in nine of ten, but about one magnetic run in fifty ended in another state."}}, "run_times": {"relaxation_and_ground_state": ["The learned potential PET-MAD, first guess at the structure, which DFT may not use (9 atoms): 14 s on 4 vCPUs (AMD EPYC).", "r²SCAN+rVV10 single point, 2 runs (9 atoms): 10 s (24 k-points) and 19 s (36 k-points, spin-polarised) on 4 vCPUs (Intel Xeon).", "r²SCAN+rVV10 relaxation (9 atoms, 36 k-points, 6 steps): 21 s on 4 vCPUs (Intel Xeon).", "r²SCAN+rVV10 relaxation (9 atoms, 135 k-points, 2 steps): 6 s on 16 vCPUs (Intel Xeon).", "r²SCAN+rVV10 single point with band energies (9 atoms, 36 k-points, bands at 49 k-points): 7 s on 16 vCPUs (Intel Xeon).", "r²SCAN+rVV10 single point with band energies, 2 runs (9 atoms, 36 k-points): 17 s (bands at 30 k-points) and 20 s (bands at 41 k-points) on 4 vCPUs (Intel Xeon).", "r²SCAN+rVV10+SOC single point with band energies, 2 runs (9 atoms, 24 k-points): 7 s (bands at 11 k-points) and 15 s (with a search for the band edges over many further k-points) on 16 vCPUs (Intel Xeon).", "Together these used 16 vCPU-minutes."]}}